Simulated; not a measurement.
{"formula": "SrCu6Si4", "space_group": "P-6m2", "property": "optical response and colour of a metal", "method": {"name": "r²SCAN", "program": "dft", "known_error": "In our tests on 21 metals, its reflectance near 633 nm missed the measured one by 4 percentage points in the median, but by 19 to 28 in copper, TiN and AuAl₂, and in an earlier test by 38 in VN."}, "notes": ["The spectrum is that of independent particles, without local fields or spin–orbit coupling. The free electrons' damping isn't calculated, but taken as 0.1 eV. The transitions between bands are smeared by 0.1 eV, and their lifetimes, which would smooth peaks and dips, are left out.", "A reflectance is a flat surface's at normal incidence, and the colour is that of its mirror reflection in daylight. They and ε are means over polarisations. The film is free-standing and has that mean ε, and the sunlight is AM1.5G. The sphere is far smaller than the wavelength, and a value for a range is a mean over photon energy. The dip is the lowest clear local minimum from 390 to 750 nm, and its place is only rough.", "r²SCAN puts the filled d bands of Cu too high, so any transitions from them begin too low, in a true metal by some tenths of an eV.", "The lowest plasmon is taken as the first energy at which ε₁ rises through zero with an ε₂ under 2, or under 5 if that zero is sharp. The strongest peak of energy loss can lie far higher. Over 8 eV ε₁ often grazes zero, so the plasmon can be many eV wide, and another zero could have counted. Its energy hasn't been tested against measurement."], "structure": {"cell": {"a": 6.793, "c": 3.946}, "sites": [["Sr", "1a", 0, 0, 0], ["Cu", "3j", 0.5373, 0.4627, 0], ["Cu", "3k", 0.2092, 0.7908, 0.5], ["Si", "1c", "1/3", "2/3", 0], ["Si", "3k", 0.7962, 0.2038, 0.5]], "relaxed_in": "r²SCAN", "starting_structure": "a calculated one from the Alexandria database"}, "values": {"unscreened_plasma_energy_of_free_electrons_eV": 4.9, "least_unscreened_plasma_energy_over_polarisations_eV": 4.43, "polarisation_of_plasmon_and_onset": "along c", "lowest_plasmon_eV": 16.16, "interband_onset_eV": null, "reflectance_percent": {"450 nm": 54, "550 nm": 59, "633 nm": 65, "650 nm": 66}, "permittivity_at_633_nm": {"ε1": -9.8, "ε2": 16}, "dip_in_reflectance": {"wavelength_nm": 400, "reflectance_percent": 46}, "interband_ε2": {"0.5 eV": 91, "0.75 eV": 62, "1 eV": 43, "1.25 eV": 39, "1.5 eV": 30, "2 eV": 16, "3 eV": 11, "5 eV": 6.9}, "plasmonic_quality_−ε1/ε2_at_633_nm": 0.61, "colour_CIELAB": {"L*": 82, "a*": 2, "b*": 6, "C*": 7}, "sunlight_absorbed_by_an_opaque_piece_percent": 33, "daylight_through_a_10_nm_film_percent": 28, "width_of_hyperbolic_range_eV": 0.0, "absorption_of_a_small_sphere_in_water_um2_per_um3": {"400 to 700 nm": 19, "700 to 1350 nm": 3.8}, "mean_interband_ε2_from_800_to_2500_nm": 49}, "ground_state": {"method": "r²SCAN", "program": "dft", "energy_above_hull_meV_per_atom": 129, "magnetic_order": "none"}, "notes_on_the_results": {"notes": ["The free electrons' plasma energy is 4.90 eV (4.4 across c and 5.7 along c). The plasmon is given for light polarised along c, where the crystal conducts best. That polarisation's ε₁ first rises through zero at 2.47 eV, but with an ε₂ of 9.4 that is too damped to count as a plasmon. The lowest zero that is sharp, or has little loss, is the plasmon at 16.16 eV.", "For light polarised along c, the ε₂ of the transitions between bands is already over 1 at 0.3 eV, the lowest energy that is looked at, so no onset is given. A clear window, in which it stays under 1 just above the plasmon, is looked for only where the plasmon lies under 5 eV.", "At 633 nm, depending on the polarisation, it reflects 66% across c and 62% along c, a contrast of 4 points.", "The absorption of a small sphere of it in water has no strong, clear peak between 0.5 and 5 eV, but rises to 76 μm² per μm³ by 5 eV. The sphere's plasmon needs ε₁ near −3.5 and a small ε₂.", "From 2.47 eV to 3.10 eV, ε₁ is negative for one polarisation and positive for another. But to count as hyperbolic it has to be larger in size than ε₂ in both, and no such range is 0.05 eV wide. Within that stretch it comes nearest at 2.68 eV, where ε is −6.9 + 11i across c and 4.2 + 12i along c."]}, "run_times": {"this_property": ["r²SCAN single point with independent-particle optics (11 atoms, 539 k-points, 125 bands, k·p interpolation between the k-points): 2.6 min on 4 vCPUs (Intel Xeon)."]}}